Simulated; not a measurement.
{"formula": "Mg2InBi2", "space_group": "P4/mbm", "property": "Bader charges", "method": {"name": "r²SCAN+rVV10, with Bader's analysis of the density", "program": "our DFT code", "known_error": "In our tests on over 100 crystals, our DFT code's and VASP's mean charges of an element differed by 0.01 e in the median, and by about 0.3 e at most, in perchlorates, where our DFT code's match a calculation with all the electrons."}, "notes": ["A Bader charge is not an oxidation state: in a salt it's usually smaller, and in an alloy it also counts how the atoms share the space.", "Our own script averages the atoms' charges, and gives any maximum of the density on a bond between two like atoms of a non-metal or metalloid to those atoms.", "Electrons between the atoms, as in an electride, count as an atom's unless the density has a maximum there.", "The values leave out spin–orbit coupling."], "values": {"mean_charges_e": {"Mg": 1.47, "In": 0.06, "Bi": -1.5}, "mean_basin_volumes_Å3": {"Mg": 8.2, "In": 30.7, "Bi": 43.8}}, "structure": {"cell": {"a": 8.776, "c": 3.498}, "sites": [["Mg", "4g", 0.1314, 0.6314, 0], ["In", "2a", 0, 0, 0], ["Bi", "4h", 0.3346, 0.8346, 0.5]], "relaxed_in": "r²SCAN+rVV10", "starting_structure": "a calculated one from the Alexandria database"}, "ground_state": {"method": "r²SCAN+rVV10", "program": "our DFT code", "energy_above_hull_meV_per_atom": 148, "magnetic_order": "none"}, "run_times": {"this_property": ["Our DFT code, r²SCAN+rVV10 single point with Bader charges (10 atoms, 350 k-points): 39 s on 4 vCPUs (Intel Xeon)."]}}